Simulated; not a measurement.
{"formula": "YCrO3", "space_group": "R-3c", "property": "lattice thermal conductivity", "of": {"temperature_K": 300}, "method": {"name": "harmonic phonons by finite displacements in r²SCAN+U", "program": "Our DFT code for the forces and phonopy 4.13 for the interpolation, with our own scripts for the force constants and sums", "known_error": "In our tests of r²SCAN, 11 of 136 crystals with a measured structure had an imaginary mode, and in 7 crystals whose lowest mode was at 20i to 73i cm⁻¹, VASP's lay within 9 cm⁻¹ of it."}, "notes": ["The remaining notes are on the crystal's structure and ground state.", "In our tests on oxides, the gap in r²SCAN with a U missed measured ones by 0.5 eV on average, and was about as often too wide as too narrow.", "r²SCAN+U can choose the wrong magnetic order, or give one to a crystal that really has none."], "caution": "Some of these results are doubtful; see the notes after them.", "values": {"conductivity_W_per_m_K": null}, "structure": {"cell": {"a": 5.439, "c": 12.804}, "sites": [["Y", "6a", 0, 0, 0.25], ["Cr", "6b", 0, 0, 0], ["O", "18e", 0.4071, 0, 0.25]], "relaxed_in": "r²SCAN+U (U = 1 eV on Cr)", "starting_structure": "a calculated one from the Open Quantum Materials Database"}, "ground_state": {"method": "r²SCAN+U", "program": "our DFT code", "energy_above_hull_meV_per_atom": 60, "magnetic_order": "antiferromagnetic"}, "notes_on_the_results": {"notes": ["No conductivity was calculated, since the Boltzmann equation needs every phonon to be real.", "There are imaginary modes at 2 of the 4 wavevectors that were calculated. The lowest calculated mode is 81i cm⁻¹ at Γ. It has 46% of its kinetic energy on Y and 46% on O, and moves the atoms mostly along c. O moves furthest. So the crystal would distort at 0 K, unless zero-point motion prevents it. Heat can make such a structure stable, which harmonic phonons can't show.", "The remaining notes are on the crystal's structure and ground state.", "The crystal lies 60 meV per atom above another structure of this formula, one from the Materials Project in space group Pnma."]}, "run_times": {"this_property": ["Our DFT code, r²SCAN+U single point (10 atoms, 6×6×6 k-mesh, spin-polarised): 24 s on 4 vCPUs (Intel Xeon).", "Our DFT code, r²SCAN+U single point, 29 runs (spin-polarised): from 17 s (10 atoms, 6×6×6 k-mesh) to 55 s (20 atoms, 108 k-points) on 16 vCPUs (Intel Xeon), summing to 18 min.", "Our DFT code, PBEsol+U single point, 2 runs (10 atoms, spin-polarised): 9 s (108 k-points) and 14 s (7×7×7 k-mesh) on 4 vCPUs (Intel Xeon).", "Our DFT code, PBEsol+U relaxation (10 atoms, 108 k-points, spin-polarised, 5 steps): 14 s on 4 vCPUs (Intel Xeon).", "Our DFT code, PBEsol+U single point with band energies, 2 runs (10 atoms, 7×7×7 k-mesh, spin-polarised): 15 s (bands at 22 k-points) and 23 s (bands at 92 k-points) on 4 vCPUs (Intel Xeon).", "Our DFT code, PBEsol+U DFPT permittivity and Born charges with their ground state (10 atoms, 5×5×5 k-mesh, further k-points of its own for the field's response, spin-polarised): 19 s on 16 vCPUs (Intel Xeon).", "phonopy, phonon spectrum and thermal properties from given force constants (10 atoms): 2 s on 4 vCPUs (Intel Xeon).", "phonopy, phonon density of states from given force constants (10 atoms): 2 s on 4 vCPUs (Intel Xeon).", "Together these used 5.0 vCPU-hours."]}}